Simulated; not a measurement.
{"formula": "CaMg2CrN4", "space_group": "Pmn2_1", "property": "shifts of the vibrations at Γ with pressure", "method": {"name": "harmonic modes at Γ, from force constants by perturbation theory in r²SCAN, in cells with 2% less and more volume, with the shape and atoms relaxed", "program": "The DFT code, with our own scripts for the modes and their slopes", "known_error": "In our tests on 14 insulators without moments, half of 62 measured slopes, all under 10 cm⁻¹ per GPa, were met within 0.4, and nine in ten within 1.1."}, "notes": ["A Grüneisen parameter is −d ln ν/d ln V, and a slope is that times the frequency over the bulk modulus, both at zero pressure and 0 K.", "In our tests, two codes' Grüneisen parameters differed by up to 0.15 for lines above 170 cm⁻¹, and mostly by up to 0.4 for those from 90 to 150, and none under 90 was compared. For a line near 90 cm⁻¹ that pressure softens fast, they were −5.9 and −4.4.", "Polar modes are taken at their transverse frequencies.", "The remaining notes are on the crystal's structure and ground state.", "The gap in r²SCAN is typically 20 to 30% too narrow, by our tests."], "structure": {"cell": {"a": 7.018, "b": 5.681, "c": 5.235}, "sites": [["Ca", "2a", 0, 0.1529, 0], ["Mg", "4b", 0.2442, 0.3312, 0.4818], ["Cr", "2a", 0, 0.8096, 0.4691], ["N", "2a", 0, 0.1183, 0.5249], ["N", "2a", 0, 0.7686, 0.1426], ["N", "4b", 0.202, 0.6775, 0.5906]], "relaxed_in": "r²SCAN", "starting_structure": "a calculated one from the Alexandria database"}, "values": {"highest_mode_slope_cm-1_per_GPa": 5.6, "highest_mode_gruneisen_parameter": 0.74, "least_gruneisen_parameter_of_modes_from_50_cm-1": -0.3, "modes": [{"frequency_cm-1": 129, "symmetry": "A2", "allowed_in": "Raman", "gruneisen_parameter": 0.0, "slope_cm-1_per_GPa": 0.0, "kinetic_energy_and_motion": "Ca 52%, N 31%"}, {"frequency_cm-1": 154, "symmetry": "A1", "allowed_in": "Raman and infrared", "gruneisen_parameter": -0.3, "slope_cm-1_per_GPa": -0.5, "kinetic_energy_and_motion": "Ca 61%, N 21%, Mg 18%"}, {"frequency_cm-1": 162, "symmetry": "A2", "allowed_in": "Raman", "gruneisen_parameter": 0.2, "slope_cm-1_per_GPa": 0.3, "kinetic_energy_and_motion": "Mg 63%, N 36%"}, {"frequency_cm-1": 171, "symmetry": "B2", "allowed_in": "Raman and infrared", "gruneisen_parameter": 1.79, "slope_cm-1_per_GPa": 2.6, "kinetic_energy_and_motion": "Ca 89%"}, {"frequency_cm-1": 204, "symmetry": "A1", "allowed_in": "Raman and infrared", "gruneisen_parameter": 1.66, "slope_cm-1_per_GPa": 2.9, "kinetic_energy_and_motion": "Ca 43%, Cr 29%, N 22%"}, {"frequency_cm-1": 209, "symmetry": "B2", "allowed_in": "Raman and infrared", "gruneisen_parameter": 0.21, "slope_cm-1_per_GPa": 0.4, "kinetic_energy_and_motion": "Cr 45%, N 32%; shifts CrN₄ groups"}, {"frequency_cm-1": 209, "symmetry": "B1", "allowed_in": "Raman and infrared", "gruneisen_parameter": 0.34, "slope_cm-1_per_GPa": 0.6, "kinetic_energy_and_motion": "Ca 38%, Mg 31%, N 29%"}, {"frequency_cm-1": 226, "symmetry": "A1", "allowed_in": "Raman and infrared", "gruneisen_parameter": 1.37, "slope_cm-1_per_GPa": 2.6, "kinetic_energy_and_motion": "Ca 37%, Cr 29%, N 21%"}, {"frequency_cm-1": 246, "symmetry": "B2", "allowed_in": "Raman and infrared", "gruneisen_parameter": 0.95, "slope_cm-1_per_GPa": 2.0, "kinetic_energy_and_motion": "N 46%, Ca 34%"}, {"frequency_cm-1": 247, "symmetry": "A2", "allowed_in": "Raman", "gruneisen_parameter": 0.8, "slope_cm-1_per_GPa": 1.7, "kinetic_energy_and_motion": "Mg 83%"}, {"frequency_cm-1": 267, "symmetry": "B1", "allowed_in": "Raman and infrared", "gruneisen_parameter": 0.85, "slope_cm-1_per_GPa": 1.9, "kinetic_energy_and_motion": "Mg 73%"}, {"frequency_cm-1": 285, "symmetry": "B2", "allowed_in": "Raman and infrared", "gruneisen_parameter": 0.82, "slope_cm-1_per_GPa": 2.0, "kinetic_energy_and_motion": "Mg 31%, N 31%, Ca 25%"}, {"frequency_cm-1": 286, "symmetry": "A2", "allowed_in": "Raman", "gruneisen_parameter": 1.26, "slope_cm-1_per_GPa": 3.1, "kinetic_energy_and_motion": "Cr 38%, N 25%, Mg 22%; shifts CrN₄ groups"}, {"frequency_cm-1": 305, "symmetry": "A1", "allowed_in": "Raman and infrared", "gruneisen_parameter": 0.67, "slope_cm-1_per_GPa": 1.7, "kinetic_energy_and_motion": "Mg 57%, N 19%"}, {"frequency_cm-1": 317, "symmetry": "A2", "allowed_in": "Raman", "gruneisen_parameter": 1.05, "slope_cm-1_per_GPa": 2.8, "kinetic_energy_and_motion": "Mg 68%"}, {"frequency_cm-1": 317, "symmetry": "B1", "allowed_in": "Raman and infrared", "gruneisen_parameter": 0.85, "slope_cm-1_per_GPa": 2.3, "kinetic_energy_and_motion": "Mg 88%"}, {"frequency_cm-1": 324, "symmetry": "B1", "allowed_in": "Raman and infrared", "gruneisen_parameter": 1.38, "slope_cm-1_per_GPa": 3.8, "kinetic_energy_and_motion": "Cr 28%, N 27%, Mg 23%"}, {"frequency_cm-1": 339, "symmetry": "A1", "allowed_in": "Raman and infrared", "gruneisen_parameter": 1.11, "slope_cm-1_per_GPa": 3.2, "kinetic_energy_and_motion": "Mg 47%, N 23%, Ca 20%"}, {"frequency_cm-1": 356, "symmetry": "A1", "allowed_in": "Raman and infrared", "gruneisen_parameter": 1.33, "slope_cm-1_per_GPa": 4.0, "kinetic_energy_and_motion": "Mg 63%, N 29%"}, {"frequency_cm-1": 365, "symmetry": "B2", "allowed_in": "Raman and infrared", "gruneisen_parameter": 1.66, "slope_cm-1_per_GPa": 5.2, "kinetic_energy_and_motion": "Mg 72%, N 16%; stretches Mg–N"}, {"frequency_cm-1": 384, "symmetry": "B2", "allowed_in": "Raman and infrared", "gruneisen_parameter": 1.13, "slope_cm-1_per_GPa": 3.7, "kinetic_energy_and_motion": "Mg 81%"}, {"frequency_cm-1": 385, "symmetry": "A2", "allowed_in": "Raman", "gruneisen_parameter": 1.35, "slope_cm-1_per_GPa": 4.4, "kinetic_energy_and_motion": "N 73%, Ca 20%; turns CrN₄ groups"}, {"frequency_cm-1": 389, "symmetry": "B2", "allowed_in": "Raman and infrared", "gruneisen_parameter": 1.3, "slope_cm-1_per_GPa": 4.3, "kinetic_energy_and_motion": "Mg 48%, N 35%; stretches Mg–N"}, {"frequency_cm-1": 396, "symmetry": "A1", "allowed_in": "Raman and infrared", "gruneisen_parameter": 1.4, "slope_cm-1_per_GPa": 4.7, "kinetic_energy_and_motion": "Mg 48%, N 40%; stretches Mg–N"}, {"frequency_cm-1": 419, "symmetry": "B1", "allowed_in": "Raman and infrared", "gruneisen_parameter": 1.75, "slope_cm-1_per_GPa": 6.2, "kinetic_energy_and_motion": "N 61%, Mg 29%; turns CrN₄ groups"}, {"frequency_cm-1": 454, "symmetry": "B1", "allowed_in": "Raman and infrared", "gruneisen_parameter": 1.46, "slope_cm-1_per_GPa": 5.6, "kinetic_energy_and_motion": "N 96%; turns CrN₄ groups"}, {"frequency_cm-1": 458, "symmetry": "A2", "allowed_in": "Raman", "gruneisen_parameter": 2.12, "slope_cm-1_per_GPa": 8.3, "kinetic_energy_and_motion": "N 63%, Mg 34%; turns CrN₄ groups"}, {"frequency_cm-1": 465, "symmetry": "A1", "allowed_in": "Raman and infrared", "gruneisen_parameter": 0.72, "slope_cm-1_per_GPa": 2.8, "kinetic_energy_and_motion": "N 84%; bends CrN₄ groups"}, {"frequency_cm-1": 475, "symmetry": "B2", "allowed_in": "Raman and infrared", "gruneisen_parameter": 0.55, "slope_cm-1_per_GPa": 2.2, "kinetic_energy_and_motion": "N 85%; bends CrN₄ groups"}, {"frequency_cm-1": 492, "symmetry": "A1", "allowed_in": "Raman and infrared", "gruneisen_parameter": 0.61, "slope_cm-1_per_GPa": 2.5, "kinetic_energy_and_motion": "N 83%; bends CrN₄ groups"}, {"frequency_cm-1": 515, "symmetry": "B2", "allowed_in": "Raman and infrared", "gruneisen_parameter": 0.55, "slope_cm-1_per_GPa": 2.4, "kinetic_energy_and_motion": "N 84%; bends CrN₄ groups"}, {"frequency_cm-1": 526, "symmetry": "B1", "allowed_in": "Raman and infrared", "gruneisen_parameter": 1.7, "slope_cm-1_per_GPa": 7.6, "kinetic_energy_and_motion": "N 82%, Mg 16%; bends CrN₄ groups"}, {"frequency_cm-1": 541, "symmetry": "A2", "allowed_in": "Raman", "gruneisen_parameter": 1.54, "slope_cm-1_per_GPa": 7.1, "kinetic_energy_and_motion": "N 88%; bends CrN₄ groups"}, {"frequency_cm-1": 546, "symmetry": "A1", "allowed_in": "Raman and infrared", "gruneisen_parameter": 1.03, "slope_cm-1_per_GPa": 4.8, "kinetic_energy_and_motion": "N 89%; bends CrN₄ groups"}, {"frequency_cm-1": 546, "symmetry": "B2", "allowed_in": "Raman and infrared", "gruneisen_parameter": 0.87, "slope_cm-1_per_GPa": 4.0, "kinetic_energy_and_motion": "N 83%; bends CrN₄ groups"}, {"frequency_cm-1": 581, "symmetry": "A2", "allowed_in": "Raman", "gruneisen_parameter": 1.5, "slope_cm-1_per_GPa": 7.4, "kinetic_energy_and_motion": "N 86%; bends CrN₄ groups"}, {"frequency_cm-1": 587, "symmetry": "B1", "allowed_in": "Raman and infrared", "gruneisen_parameter": 1.5, "slope_cm-1_per_GPa": 7.5, "kinetic_energy_and_motion": "N 85%; bends CrN₄ groups"}, {"frequency_cm-1": 693, "symmetry": "A1", "allowed_in": "Raman and infrared", "gruneisen_parameter": 1.16, "slope_cm-1_per_GPa": 6.8, "kinetic_energy_and_motion": "N 71%, Cr 29%; stretches Cr–N antisymmetrically"}, {"frequency_cm-1": 740, "symmetry": "A1", "allowed_in": "Raman and infrared", "gruneisen_parameter": 0.86, "slope_cm-1_per_GPa": 5.4, "kinetic_energy_and_motion": "N 71%, Cr 29%; stretches Cr–N antisymmetrically"}, {"frequency_cm-1": 742, "symmetry": "B2", "allowed_in": "Raman and infrared", "gruneisen_parameter": 1.02, "slope_cm-1_per_GPa": 6.5, "kinetic_energy_and_motion": "N 76%, Cr 24%; stretches Cr–N antisymmetrically"}, {"frequency_cm-1": 754, "symmetry": "B1", "allowed_in": "Raman and infrared", "gruneisen_parameter": 0.98, "slope_cm-1_per_GPa": 6.3, "kinetic_energy_and_motion": "N 69%, Cr 31%; stretches Cr–N antisymmetrically"}, {"frequency_cm-1": 793, "symmetry": "B2", "allowed_in": "Raman and infrared", "gruneisen_parameter": 0.74, "slope_cm-1_per_GPa": 5.0, "kinetic_energy_and_motion": "N 76%, Cr 24%; stretches Cr–N antisymmetrically"}, {"frequency_cm-1": 827, "symmetry": "A2", "allowed_in": "Raman", "gruneisen_parameter": 0.92, "slope_cm-1_per_GPa": 6.5, "kinetic_energy_and_motion": "N 74%, Cr 26%; stretches Cr–N antisymmetrically"}, {"frequency_cm-1": 884, "symmetry": "A1", "allowed_in": "Raman and infrared", "gruneisen_parameter": 0.67, "slope_cm-1_per_GPa": 5.1, "kinetic_energy_and_motion": "N 99%; stretches Cr–N symmetrically"}, {"frequency_cm-1": 891, "symmetry": "B2", "allowed_in": "Raman and infrared", "gruneisen_parameter": 0.74, "slope_cm-1_per_GPa": 5.6, "kinetic_energy_and_motion": "N 95%; stretches Cr–N symmetrically"}], "bulk_modulus_GPa": 118, "percent_change_of_axes_for_1_percent_of_volume": {"a": 0.08, "b": 0.47, "c": 0.45}}, "ground_state": {"method": "r²SCAN", "program": "dft", "energy_above_hull_meV_per_atom": 24, "magnetic_order": "none"}, "notes_on_the_results": {"notes": ["A separate calculation of its harmonic spectrum, by frozen waves, found no imaginary mode at its own wavevectors."]}, "run_times": {"this_property": ["r²SCAN relaxation in a fixed cell, 8 runs (16 atoms, 200 k-points): from 13 s (2 steps) to 27 s (5 steps) on 16 vCPUs (AMD EPYC), summing to 2.5 min.", "r²SCAN DFPT Γ-point phonons with their ground state, 3 runs (16 atoms, 72 k-points): 33 to 50 s each on 16 vCPUs (Intel Xeon), summing to 2.0 min.", "Together these used 71 vCPU-minutes."]}}